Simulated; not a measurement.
{"subject": "Diffusion of one Os adatom on bare α-Al₂O₃(0001)", "series": ["Adatoms on bare α-Al₂O₃(0001), in which the adatom changes", "Os adatoms on bare faces of compounds and semiconductors, in which the substrate changes"], "substrate": "The cell has Al₅₆O₈₄ and one adatom, in 12.58 × 12.58 Å at 120°, and is 22.3 Å high. The slab was cut from the bulk crystal, with 4 Al–O₃–Al layers, of which the lowest is held. Its back is bare. Its lattice constants are r²SCAN+rVV10's. The clean slab was relaxed in each semilocal method, also from one random shake, which found nothing lower by over 0.02 eV.", "method": {"r²SCAN+rVV10": "Plane-wave PAW in the DFT code, with a cutoff of 570 eV (the middle of a smooth one), 2 × 2 k-points centred on Γ, Gaussian smearing of 0.01 eV extrapolated to zero, and a dipole correction. Spin is collinear, with a free moment. Each site and saddle is converged to 0.03 eV/Å on DFT's own forces, and each saddle's DFT curvature along its path is negative or nearly zero, unless a doubt says otherwise. Forces had an SCF tolerance of 1e-6 eV an atom, which is looser than the default. Each energy had the default, and the program's search for lower electronic states.", "rev-vdW-DF2": "Converged in the same way in the same cell, with a cutoff of 510 eV. Its points began at r²SCAN+rVV10's, and it had no search of its own for other sites or paths.", "PBEsol": "Converged in the same way in the same cell, with a cutoff of 510 eV. Its points began at r²SCAN+rVV10's, and it had no search of its own for other sites or paths.", "HSE06+D3(BJ)": "Single points on r²SCAN+rVV10's structures, at 510 eV, with the search for lower electronic states. D3 has its published weights, under which its coefficients can jump along a path, so the barriers are HSE06's without it. Only each route's highest saddle was repeated.", "search": "The learned potential PET-MAD-S v1.6.0 and then PET-OMat-S v1.0.0, corrected to this case's 137 r²SCAN+rVV10 points, proposed the structures. From 11 unlike places it found 1 site and traced 3 paths between sites. Exchange with the surface's atoms isn't covered. Every energy here is DFT's, but which sites a saddle joins, and the stability of each point in other directions, rest on that corrected potential. One more round let routes stop at minima beneath the surface that lie above the lowest site, and gave no clearly lower route on the corrected potential.", "left_out": "The energies have no zero-point or thermal part, and no spin–orbit coupling. The cell is neutral, and the surface has no defects but those named."}, "known_errors": ["Against 87 measured barriers on flat faces, mostly of metals, r²SCAN+rVV10's median error is 26% (0.08 eV), more often too high than too low, which misses our mark of 20%. Between cases that share an adatom or a substrate and differ by over 0.1 eV, it has the right order in 169 of 186 pairs, with a mean error of 47% of the mean difference. The measurements have errors too, and those of different laboratories sometimes differ severalfold. Only 9 of them aren't on metals (Ge(001), Si(001), TiO2(110), graphene), and there the median error is 31% (0.09 eV), or 26% in PBEsol.", "Against 26 measured adsorption energies of metal atoms, nearly all on metals, r²SCAN+rVV10's median error is 26% (0.53 eV; always guessing the measured median gives 15%), and it binds too strongly in 21. That misses our mark of 10%.", "A harder search from other starts, begun on another potential, was made for 19 random cases of this sort (4 slower ones, on the less symmetric faces above all, had not ended, and may do worse). It changed 1 of 18 barriers by over 0.03 eV (+0.12 eV), and 3 more had a value in only one of the searches. Rearranged structures are only met by chance, and it met one over 0.1 eV below the usual search's lowest in 4 of those cases. In one its lowest site was 0.1 eV (3%) lower.", "Thicker or wider slabs of this sort weren't tried with an adatom."], "meanings": "An adsorption energy is from the clean slab and the free atom, and is negative where the atom binds. A barrier for hopping is the highest saddle on the lowest route that was found from the adatom's lowest site to a copy of it, less that site's energy. A structure counts as rearranged, and not as a site, if an atom of the slab has left its place, or if the adatom lies over 2 Å below where it would touch the slab from above (by covalent radii).", "doubts": ["Some of these results are doubtful; see the notes after them."], "energies_eV": {"barrier for hopping, in the easiest direction": {"r²SCAN+rVV10": 0.44, "rev-vdW-DF2": 0.431, "PBEsol": 0.509, "HSE06": 0.368}, "adsorption energy": {"r²SCAN+rVV10": -2.155, "rev-vdW-DF2": -1.946, "PBEsol": -2.196, "HSE06+D3(BJ)": -1.879}}, "agreement_between_methods": ["The barrier for hopping spans 0.141 eV among these 4 methods, or 32% of their mean size.", "The adsorption energy spans 0.317 eV among these 4 methods, or 16% of their mean size.", "They agree on the sign of each energy that more than one of them gives."], "rates_per_second": {"about": "At 25, 100, 250 and 400 °C, for crossing one copy of that saddle from the site that its barrier counts from, by transition-state theory with no tunnelling or recrossing. Every method takes r²SCAN+rVV10's prefactors, which treat the adatom alone, on a held slab, as a quantum harmonic oscillator. The prefactors haven't been checked against measurements, and an error of 0.1 eV in a barrier changes a rate 49-fold at 25 °C and 5.6-fold at 400 °C.", "hopping, in the easiest direction": {"prefactor": "2.9e12, 2.9e12, 2.9e12, 2.9e12 (from vibrations of 1.7, 2.1 and 3.7 THz at the site, and 1.4 and 3.2 THz across the saddle)", "r²SCAN+rVV10": "1.1e5, 3.3e6, 1.7e8, 1.5e9", "rev-vdW-DF2": "1.5e5, 4.4e6, 2.1e8, 1.7e9", "PBEsol": "7.3e3, 3.9e5, 3.6e7, 4.5e8", "HSE06": "1.8e6, 3.1e7, 8.3e8, 5.1e9", "fastest_over_slowest": "2.4e2, 80, 23, 11"}}, "routes_in_r²SCAN+rVV10": {"barrier for hopping, in the easiest direction": "Routes of this height span the whole plane. On the corrected potential one of them has 2 moves, of 0.7 and 4.1 Å, and advances by (-4.5, 1.6) Å."}, "sites_and_saddles_in_r²SCAN+rVV10": {"lowest site": {"nearest_neighbours_A": "1 O at 2.18, 1 O at 2.43, 1 O at 2.44, 1 Al at 2.68, 1 Al at 2.98, 1 Al at 3.11", "height_over_the_clean_slab's_outermost_atom_A": 1.61, "most_displaced_atom_of_the_slab": "Al, by 0.40 Å", "adatom's_Bader_charge_e": -0.04, "adatom's_Hirshfeld_moment_muB": 3.71, "cell's_moment_muB": 4.0, "highest_filled_and_lowest_empty_level_at_the_sampled_k_points_from_the_vacuum_eV": {"r²SCAN+rVV10": [-5.13, -3.47], "HSE06+D3(BJ)": [-5.33, -2.81]}, "atoms_around_the_adatom_A": "Os 0.00 0.00 0.00; O -0.23 1.06 -1.90; O -1.11 -1.32 -1.72; O 1.38 -0.93 -1.78; Al -1.75 1.63 -1.21; Al 2.66 0.14 -1.33; Al 0.03 -0.40 -3.08; O 2.43 1.76 -1.79; O -3.04 0.62 -1.75; Al -0.88 -3.02 -1.69; Al 0.94 2.20 -2.68; Al -2.67 -0.90 -2.61; Al 1.82 -2.49 -2.62; O 0.70 -3.59 -1.76; O 0.53 3.68 -1.75"}, "saddle of the hop": {"energy_over_the_lowest_site_eV": 0.44, "nearest_neighbours_A": "1 O at 2.33, 1 O at 2.43, 1 Al at 2.68, 1 O at 2.79, 1 Al at 2.97, 1 Al at 3.10", "height_over_the_clean_slab's_outermost_atom_A": 1.78, "most_displaced_atom_of_the_slab": "Al, by 0.36 Å", "adatom's_Bader_charge_e": -0.03, "adatom's_Hirshfeld_moment_muB": 3.75, "cell's_moment_muB": 4.0, "highest_filled_and_lowest_empty_level_at_the_sampled_k_points_from_the_vacuum_eV": {"r²SCAN+rVV10": [-4.95, -3.42], "HSE06+D3(BJ)": [-5.39, -2.81]}, "adatom's_rough_share_of_the_motion_along_the_path": 0.72, "atoms_around_the_adatom_A": "Os 0.00 0.00 0.00; O 0.09 1.25 -1.96; O -0.62 -1.30 -1.96; Al -2.16 -0.69 -1.42; O 1.95 -0.65 -1.89; Al 0.49 -0.25 -2.92; Al 1.37 2.32 -1.52; O -2.48 0.89 -1.98; Al 2.30 -2.31 -1.83; Al -1.33 1.83 -3.12; O 2.93 1.76 -1.91; O 0.99 -3.37 -1.93; O -1.52 3.30 -1.92"}}, "clean_surface": {"band_edges_on_a_Γ_centred_3x3_mesh_from_the_vacuum_eV": {"r²SCAN+rVV10": [-6.64, -1.28], "HSE06+D3(BJ)": [-7.36, -1.19]}, "the_same_at_the_k_points_of_the_adatom's_runs,_which_can_miss_the_edges": {"r²SCAN+rVV10": [-6.65, -1.28], "HSE06+D3(BJ)": [-7.36, -1.19]}}, "free_atom": {"moment_muB": {"r²SCAN+rVV10": 4.0, "rev-vdW-DF2": 4.0, "PBEsol": 4.0, "HSE06+D3(BJ)": 4.0}}, "notes_on_the_results": {"doubts": ["The search in r²SCAN+rVV10 ended with a site or path that DFT hadn't converged and that might change a barrier."]}, "run_times": ["r²SCAN+rVV10 relaxation of a clean slab (140 atoms): 122 s on 16 vCPUs (AMD EPYC).", "search for sites and paths on the learned potential PET-MAD-S v1.6.0 (141 atoms): 1,164 s on 16 vCPUs (AMD EPYC).", "r²SCAN+rVV10 single points that steer the search in the DFT code, 25 runs (141 atoms): 16 to 37 s each on one H100.", "search for sites and paths on the learned potential PET-OMat-S v1.0.0, corrected to the DFT points so far, 10 runs (141 atoms): 121 to 10,748 s each on 16 vCPUs (AMD EPYC, Intel Xeon).", "r²SCAN+rVV10 points that settle a minimum, and its search for lower states, in the DFT code, 4 runs (141 atoms): 52 to 155 s each on one H100.", "r²SCAN+rVV10 points that settle a saddle, and its search for lower states, in the DFT code, 10 runs (141 atoms): 57 to 251 s each on one H100.", "r²SCAN+rVV10 single point of a clean slab, with the search for lower states, in the DFT code (140 atoms): 86 s on 16 vCPUs (AMD EPYC).", "r²SCAN+rVV10 states of a free atom in the DFT code (1 atoms): 363 s on 8 vCPUs (AMD EPYC).", "r²SCAN+rVV10 single point of a clean slab, for its band edges, in the DFT code (140 atoms): 7 s on one H200.", "r²SCAN+rVV10 single points for the adatom's vibrations in the DFT code, 2 runs (141 atoms): 26 to 29 s each on one H100.", "rev-vdW-DF2 relaxation of a clean slab, 2 runs (140 atoms): 38 to 156 s each on 16 vCPUs (AMD EPYC).", "rev-vdW-DF2 single point of a clean slab, with the search for lower states, in the DFT code (140 atoms): 111 s on 16 vCPUs (AMD EPYC).", "rev-vdW-DF2 states of a free atom in the DFT code (1 atoms): 53 s on 8 vCPUs (AMD EPYC).", "rev-vdW-DF2 points that settle a minimum, and its search for lower states, in the DFT code (141 atoms): 41 s on one H100.", "rev-vdW-DF2 points that settle a saddle, and its search for lower states, in the DFT code (141 atoms): 47 s on one H100.", "PBEsol relaxation of a clean slab, 2 runs (140 atoms): 20 to 128 s each on 16 vCPUs (AMD EPYC).", "PBEsol single point of a clean slab, with the search for lower states, in the DFT code (140 atoms): 84 s on 16 vCPUs (AMD EPYC).", "PBEsol states of a free atom in the DFT code (1 atoms): 35 s on 8 vCPUs (AMD EPYC).", "PBEsol points that settle a minimum, and its search for lower states, in the DFT code (141 atoms): 103 s on one H100.", "PBEsol points that settle a saddle, and its search for lower states, in the DFT code (141 atoms): 55 s on one H100.", "HSE06+D3(BJ) single point of a clean slab, with the search for lower states, in the DFT code (140 atoms): 36 s on one H200.", "HSE06+D3(BJ) states of a free atom in the DFT code (1 atoms): 298 s on 8 vCPUs (AMD EPYC 9755).", "HSE06+D3(BJ) single point of a clean slab, for its band edges, in the DFT code (140 atoms): 9 s on one H200.", "HSE06+D3(BJ) single points, with the search for lower states, in the DFT code (141 atoms): 133 s on one H100."]}